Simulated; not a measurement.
{"formula": "Ra2BiI", "space_group": "R-3m", "property": "spin–orbit splittings at the band edges", "method": {"name": "r²SCAN with spin–orbit coupling", "program": "dft", "known_error": "In our tests on 11 semiconductors with no atom heavier than tellurium, r²SCAN's split-off energies were typically 5% under the measured ones (in Carrier and Wei, arXiv:cond-mat/0403409), while its gaps are usually too narrow, and its spin splittings have had only one test against measurement (Sakano et al., arXiv:1205.3005)."}, "notes": ["The bands, and so the gap, were made self-consistent with spin–orbit coupling, with no atom moved.", "The crystal has an inversion, which with time reversal keeps every level twofold, so no band's spins are split.", "Coordinates of k are in the reciprocal axes of the conventional cell.", "The remaining notes are on the crystal's structure and ground state.", "Nearly all the compounds of Ra from which the hull is built are copies of like elements' compounds, so a missing competing phase is likelier than usual.", "The ground state's two gaps alone don't show whether spin–orbit coupling has inverted the bands.", "Without spin–orbit coupling, the gap in r²SCAN+rVV10 of a compound of Pb, Bi or Po can be far wider than the real one, as it is in PbTe and Bi₂Te₃.", "With spin–orbit coupling a gap in r²SCAN+rVV10 is usually too narrow, unless the bands are inverted, so it needn't be nearer the real one than the gap without."], "caution": "Some of these results are doubtful; see the notes after them.", "values": {"r²SCAN_gap_without_the_coupling_eV": 1.27, "r²SCAN_gap_with_the_coupling_eV": 0.82, "valence_top_at": "Γ", "conduction_bottom_at": "zone-boundary point k = (0, 0.5, 1)", "valence_spin_splitting_meV": 0, "valence_spin_splitting_coefficient_α_eV_Å": 0, "conduction_spin_splitting_meV": 0, "conduction_spin_splitting_coefficient_α_eV_Å": 0}, "structure": {"cell": {"a": 5.262, "c": 25.153}, "sites": [["Ra", "6c", 0, 0, 0.2591], ["Bi", "3a", 0, 0, 0], ["I", "3b", 0, 0, 0.5]], "relaxed_in": "r²SCAN+rVV10", "starting_structure": "a guess, made by putting other elements into another crystal's structure, with its cell estimated from like compounds, by learned potentials and a fit to DFT's volumes"}, "ground_state": {"method": "r²SCAN+rVV10", "program": "dft", "energy_above_hull_meV_per_atom": 0, "magnetic_order": "none"}, "notes_on_the_results": {"notes": ["In so narrow a gap the coupling may have inverted the bands, which this calculation doesn't check.", "Without the coupling, neither edge is a threefold level that lies clear of the other bands, so no split-off energy is given."]}, "run_times": {"this_property": ["r²SCAN single point, 2 runs (4 atoms): 7 s (49 k-points) and 10 s (196 k-points) on 4 vCPUs (Intel Xeon).", "r²SCAN single point with band energies, 2 runs (4 atoms, 49 k-points): 8 s (bands at 8 k-points) and 14 s (bands at 36 k-points) on 4 vCPUs (Intel Xeon).", "r²SCAN+SOC single point with band energies (4 atoms, 49 k-points, with a search for the band edges over many further k-points): 61 s on 16 vCPUs (Intel Xeon).", "Together these used 19 vCPU-minutes."]}}